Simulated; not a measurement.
{"formula": "Na3La2NpSe6", "space_group": "C2/m", "property": "electric field gradients and quadrupole couplings", "method": {"name": "r²SCAN+rVV10", "program": "dft", "known_error": "In our tests on 74 crystals, none a known magnet or with a U, 83 quadrupole couplings lay typically 10% from the measured ones, but small ones can be far off, and in four salts with nearly degenerate d orbitals Fe's Mössbauer splittings were mostly 1.6 to 3 times too large."}, "notes": ["The gradients are for atoms at rest. Vzz is the tensor's principal value of largest size. A coupling is the size of eQVzz/h, for the isotope's tabulated quadrupole moment Q (Stone, IAEA, INDC(NDS)-0833, 2021). A site's number counts its element's sites in the structure's order.", "Spin–orbit coupling is left out, which can move the gradients at and beside Np. In our tests it moved some heavy elements' by next to nothing, and Bi's in Bi₂Se₃ by over half.", "The gradients are those of the magnetic state, whose order, uneven filling of the orbitals or slight distortion can give a site a gradient or an asymmetry that the structure's symmetry forbids. Where it makes a site's atoms differ, the largest is given. An NQR line leaves out the hyperfine field of that order, which would split it.", "The remaining notes are on the crystal's structure and ground state.", "A partly filled 5f shell has several states in r²SCAN, and a calculation can end in one that is up to 0.1 eV per atom above the lowest, with another gap and another ranking of the magnetic orders.", "The ground state's moments on neptunium are the spins alone, without the orbital moments that spin–orbit coupling brings. The real moments on neptunium, and their order, may be quite different, or they may vanish.", "r²SCAN puts the filled 5f levels of neptunium too high and the empty ones too low, so the real gap may be much wider than r²SCAN's.", "r²SCAN+rVV10 can choose the wrong magnetic order, or give one to a crystal that really has none."], "structure": {"cell": {"a": 7.475, "b": 12.947, "c": 7.274, "beta": 110.04}, "sites": [["Na", "2a", 0, 0, 0], ["Na", "4g", 0, 0.3332, 0], ["La", "4h", 0, 0.1666, 0.5], ["Np", "2d", 0, 0.5, 0.5], ["Se", "4i", 0.2521, 0, 0.7401], ["Se", "8j", 0.2444, 0.336, 0.7412]], "relaxed_in": "r²SCAN+rVV10", "starting_structure": "a calculated one from the Alexandria database"}, "values": {"sites": {"Na1": {"Vzz_1e21_V_per_m2": 0.168, "asymmetry": 0.16, "Vzz_axis": "towards a neighbouring Se", "isotope": "23Na", "quadrupole_coupling_size_MHz": 0.422, "highest_NQR_line_MHz": 0.212}, "Na2": {"Vzz_1e21_V_per_m2": -0.084, "asymmetry": 0.35, "Vzz_axis": "towards a neighbouring Se", "isotope": "23Na", "quadrupole_coupling_size_MHz": 0.212, "highest_NQR_line_MHz": 0.108}, "La": {"Vzz_1e21_V_per_m2": 3.61, "asymmetry": 0.04, "isotope": "139La", "quadrupole_coupling_size_MHz": 18.0, "highest_NQR_line_MHz": 3.85}, "Np": {"Vzz_1e21_V_per_m2": null}, "Se1": {"Vzz_1e21_V_per_m2": 1.02, "asymmetry": 0.14}, "Se2": {"Vzz_1e21_V_per_m2": 1.11, "asymmetry": 0.25}}}, "ground_state": {"method": "r²SCAN+rVV10", "program": "dft", "energy_above_hull_meV_per_atom": 0, "magnetic_order": "antiferromagnetic"}, "notes_on_the_results": {"notes": ["In 10²¹ V/m², Vzz comes out as +9.63 (asymmetry 0.08) at Np. That isn't given as a value, since the f shell may be partly filled, and this calculation can't be relied on for which of its orbitals are filled.", "The remaining notes are on the crystal's structure and ground state.", "The spins lie 7.3 Å or more apart and hardly couple, so they would be paramagnetic at all but the lowest temperatures."]}, "run_times": {"this_property": ["r²SCAN+rVV10 single point with electric field gradients (24 atoms, 75 k-points, spin-polarised): 14 min on 16 vCPUs (Intel Xeon)."]}}